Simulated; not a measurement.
{"material": "amorphous SiO₂/largely crystalline HfO₂ with an oxide layer of 75% Ta and 25% Sn", "family": "dipole layers between amorphous silica and largely crystalline hafnia", "design": {"dopant": "Ta", "codopant": "Sn", "share": 25}, "added_cations_1e14_per_cm2": {"Sn": 1.81, "Ta": 5.44}, "method": "Learned potentials made this structure. NEP89 quenched the two films, and PET-MAD relaxed them, and then, with every mass set to 25 u, melted the middle of the stack at 5000 K, held it at 3200 K for 4.5 ps, cooled it to 1400 K in 9 ps and then to 100 K, and relaxed it. r²SCAN at 500 eV (PAW, Γ point, dipole correction) then relaxed it for up to 12 steps, towards 0.12 eV/Å. Atoms tagged 0 stayed where the potentials put them, and those tagged 2 moved as one body. The undoped stacks' and crystalline oxides' values were calculated beforehand in the DFT code, with the same PAW files. A threshold shift is the vacuum step of a blank, which is the same stack with a layer of HfO₂, less this stack's.", "check_against_measurements": "This method missed its check: for six elements, differences between mean shifts were 0.32 V off, where 0.25 was allowed and predicting no change gives 0.44. That supports a large change's direction, and not its size. The other quantities are unchecked. No measured shift was compared for Sn.", "limits": "There is no silicon channel, gate metal or fixed charge, and the layer was put at the interface by hand. The potentials have no explicit long-range electrostatics. PET-MAD's energies favour large dipoles more than r²SCAN's do, so it probably exaggerates differences between layers. The slab's free faces can set its gap. The melt's height is fixed by an assumed volume for each oxide, which the added thickness mostly repeats.", "note": "This is one small glass. Its step scatters from glass to glass by 0.6 to 1.2 V, depending on the layer, so only the mean of many is a prediction. A state's shares are as the DFT code divides it among the atoms, and another division would give other shares.", "zero_of_the_shifts": "The blank only adds HfO₂ to HfO₂, which should shift nothing, yet its vacuum step lies 0.26 ± 0.05 V from that of the stack with no layer, for an unknown cause. So the zero of these shifts is unsure by about that much, and those from the blank were mostly more negative than the measured ones. This layer's mean shift is negative from the blank and positive from the stack with no layer, so the calculation doesn't show which way it moves a threshold.", "threshold_shift_of_all_cells_V": {"mean": -0.155, "standard_error": 0.073, "cells": 118, "mean_from_the_stack_with_no_layer": 0.145}, "r2SCAN": {"vacuum_step_hafnia_less_silica_eV": -0.979, "slab_gap_eV": 3.521, "highest_filled_state_shares": {"O": 0.95, "Si": 0.0, "Hf": 0.05, "Sn": 0.0, "Ta": 0.0}, "lowest_empty_state_shares": {"O": 0.51, "Si": 0.03, "Hf": 0.01, "Sn": 0.34, "Ta": 0.11}, "threshold_shift_V": -0.639, "largest_force_left_eV_per_angstrom": 0.104, "dopants": {"Sn": {"effective_coordination_number": 4.95, "oxygen_bond_angstrom": 2.013, "share_of_its_oxygens_on_Si": 0.27, "share_of_its_oxygens_on_Hf": 0.45}, "Ta": {"effective_coordination_number": 5.06, "oxygen_bond_angstrom": 1.947, "share_of_its_oxygens_on_Si": 0.14, "share_of_its_oxygens_on_Hf": 0.68}}, "Si_O_Si_bridges": 42, "oxygens_on_one_Si": 12, "O_O_bonds": 0}, "structure_from_the_learned_potentials": {"cell_angstrom": [10.5, 10.5, 30.0], "elements": "O O O O O O Si Si O Si Si O Si Si O O O Si O O O O O Si O Si O O O O O O Si O O Si Si Si O Si O O O O Si O O O Si O O Si Si Si O Si O O O Si O Si O O O Si O O O Si O O O Hf O Hf O O Hf O O O O O Hf Hf O O O O O O Hf O Hf O O O O Hf O O O O O O Hf Hf Hf Hf O O Hf O O O Hf Hf O O O Hf O O O Hf Hf Hf O Hf O O O Hf Hf O O Hf O O O O O Hf Sn O O O O O Ta O O O O O Ta Ta O O Ta Ta Ta O O O O O O Sn O", "tags": "010010110101110000001111100001100101110110010101000011100010001111111111211221122212122212112112111122211112121122222122212122222121121112112111111111111111111111111111111", "positions_angstrom": [[6.141, 8.973, 7.57], [10.417, 3.598, 12.715], [9.391, 1.949, 9.33], [10.166, 5.298, 6.524], [0.893, 7.704, 10.095], [6.963, 2.756, 8.683], [8.349, 3.212, 9.46], [0.775, 9.399, 13.687], [1.742, 6.793, 5.752], [4.786, 8.639, 10.61], [8.683, 5.002, 7.13], [8.771, 0.322, 11.378], [8.736, 3.524, 12.593], [3.902, 9.836, 13.375], [5.403, 3.307, 6.725], [3.148, 7.397, 7.929], [1.824, 9.548, 8.253], [3.17, 6.574, 6.524], [3.683, 3.306, 8.703], [4.172, 9.455, 9.319], [6.393, 8.628, 10.96], [8.583, 2.059, 13.336], [8.868, 7.605, 11.021], [3.439, 3.545, 10.358], [4.382, 7.093, 10.381], [0.199, 6.823, 6.274], [8.494, 9.266, 6.846], [4.538, 7.1, 5.796], [6.724, 8.22, 5.275], [3.729, 2.224, 11.24], [2.072, 2.177, 13.2], [7.877, 6.436, 6.909], [0.592, 8.653, 8.84], [1.997, 4.143, 10.941], [10.077, 9.801, 9.324], [9.026, 0.408, 9.784], [10.436, 7.409, 11.361], [8.791, 1.511, 17.556], [7.638, 0.006, 9.084], [7.336, 7.396, 11.537], [4.816, 9.246, 14.585], [3.407, 5.007, 6.776], [8.854, 4.558, 8.704], [0.247, 5.913, 11.832], [5.357, 8.448, 6.213], [7.32, 7.175, 13.133], [4.016, 9.436, 6.555], [4.388, 0.861, 13.316], [8.147, 7.855, 6.064], [7.968, 3.675, 6.445], [6.979, 1.038, 6.737], [7.304, 10.127, 7.558], [3.651, 2.22, 12.884], [5.3, 5.789, 10.164], [8.112, 9.945, 13.9], [4.506, 4.257, 7.691], [0.11, 7.644, 7.676], [5.345, 5.358, 8.605], [8.461, 7.916, 19.313], [3.329, 9.028, 8.004], [9.567, 7.525, 5.296], [6.842, 2.643, 7.073], [8.228, 3.476, 11.059], [10.489, 0.411, 13.381], [4.054, 9.136, 11.95], [8.821, 0.49, 12.964], [4.566, 4.574, 10.903], [2.327, 9.726, 13.74], [6.769, 6.065, 10.762], [1.182, 4.669, 12.272], [0.371, 8.516, 12.437], [2.015, 5.058, 13.613], [10.353, 3.611, 24.723], [3.747, 4.903, 14.906], [3.538, 7.832, 20.742], [10.352, 10.301, 23.198], [5.102, 9.183, 22.911], [6.841, 5.629, 21.127], [5.036, 6.344, 20.357], [5.101, 6.461, 22.711], [5.102, 3.932, 22.901], [6.85, 3.612, 24.721], [5.232, 3.883, 19.311], [8.602, 9.186, 22.905], [5.253, 2.417, 20.825], [6.852, 5.05, 23.192], [10.354, 6.417, 24.663], [10.35, 1.168, 24.675], [1.552, 4.732, 19.307], [1.601, 9.182, 22.906], [10.273, 5.161, 21.002], [9.531, 6.144, 14.85], [1.601, 7.709, 24.295], [3.136, 10.472, 21.132], [3.315, 3.921, 18.669], [8.603, 3.936, 22.909], [6.885, 10.352, 21.114], [10.248, 10.368, 20.971], [7.354, 2.226, 17.695], [8.796, 9.32, 15.766], [5.109, 1.21, 22.714], [8.602, 6.464, 22.709], [3.349, 8.857, 24.725], [3.418, 5.269, 21.126], [9.855, 2.731, 17.875], [10.472, 2.491, 20.405], [6.982, 4.144, 18.094], [1.602, 2.462, 24.3], [8.687, 6.402, 20.636], [5.101, 7.71, 24.298], [0.065, 8.866, 14.99], [9.086, 0.816, 16.136], [10.354, 5.048, 23.192], [3.352, 6.415, 24.667], [1.606, 6.459, 22.709], [10.35, 8.859, 24.722], [3.352, 10.296, 23.197], [6.89, 7.773, 17.946], [6.851, 6.418, 24.666], [6.852, 8.86, 24.724], [8.603, 1.216, 22.714], [1.729, 1.324, 20.488], [1.604, 3.929, 22.905], [2.328, 2.094, 18.428], [3.353, 3.609, 24.722], [3.353, 5.047, 23.192], [8.601, 7.714, 24.294], [5.103, 2.464, 24.296], [3.354, 1.167, 24.666], [8.4, 1.065, 20.657], [1.598, 1.209, 22.717], [5.897, 8.128, 19.743], [1.318, 1.038, 15.926], [6.852, 10.302, 23.199], [1.923, 6.634, 20.525], [7.252, 2.657, 20.683], [5.46, 5.856, 14.699], [8.602, 2.463, 24.3], [9.8, 8.881, 17.479], [2.231, 6.316, 15.998], [6.856, 1.169, 24.674], [3.202, 2.701, 20.656], [3.71, 4.078, 16.711], [4.764, 9.699, 20.215], [2.956, 7.567, 17.514], [4.937, 7.783, 16.951], [0.446, 3.661, 15.504], [6.274, 6.02, 18.52], [4.125, 0.913, 16.573], [5.165, 1.024, 19.563], [7.388, 5.971, 14.722], [7.368, 4.806, 16.281], [7.921, 4.562, 13.466], [3.541, 6.113, 18.787], [3.912, 9.584, 18.388], [10.495, 7.684, 20.704], [2.387, 0.481, 17.304], [10.311, 3.999, 19.236], [1.266, 10.407, 18.885], [6.717, 9.72, 16.974], [0.424, 5.491, 15.826], [4.907, 9.674, 16.429], [10.335, 9.038, 19.268], [8.931, 0.421, 18.796], [1.407, 7.78, 18.798], [8.539, 4.801, 19.232], [2.69, 9.216, 16.386], [7.665, 7.536, 15.99], [10.37, 5.399, 17.538], [0.584, 2.084, 14.42], [4.287, 3.434, 13.719]]}, "structure_after_r2SCAN": {"cell_angstrom": [10.5, 10.5, 30.0], "elements": "O O O O O O Si Si O Si Si O Si Si O O O Si O O O O O Si O Si O O O O O O Si O O Si Si Si O Si O O O O Si O O O Si O O Si Si Si O Si O O O Si O Si O O O Si O O O Si O O O Hf O Hf O O Hf O O O O O Hf Hf O O O O O O Hf O Hf O O O O Hf O O O O O O Hf Hf Hf Hf O O Hf O O O Hf Hf O O O Hf O O O Hf Hf Hf O Hf O O O Hf Hf O O Hf O O O O O Hf Sn O O O O O Ta O O O O O Ta Ta O O Ta Ta Ta O O O O O O Sn O", "tags": "010010110101110000001111100001100101110110010101000011100010001111111111211221122212122212112112111122211112121122222122212122222121121112112111111111111111111111111111111", "positions_angstrom": [[6.141, 8.973, 7.57], [10.365, 3.473, 12.522], [9.391, 1.949, 9.33], [10.166, 5.298, 6.524], [0.891, 7.683, 10.072], [6.963, 2.756, 8.683], [8.341, 3.205, 9.449], [0.756, 9.325, 13.63], [1.742, 6.793, 5.752], [4.791, 8.627, 10.599], [8.683, 5.002, 7.13], [8.699, 0.305, 11.323], [8.684, 3.441, 12.541], [3.861, 9.827, 13.329], [5.403, 3.307, 6.725], [3.148, 7.397, 7.929], [1.824, 9.548, 8.253], [3.17, 6.574, 6.524], [3.683, 3.306, 8.703], [4.172, 9.455, 9.319], [6.39, 8.618, 10.956], [8.6, 1.979, 13.309], [8.872, 7.625, 11.024], [3.467, 3.521, 10.345], [4.387, 7.079, 10.377], [0.199, 6.823, 6.274], [8.494, 9.266, 6.846], [4.538, 7.1, 5.796], [6.724, 8.22, 5.275], [3.764, 2.174, 11.172], [2.031, 2.098, 13.06], [7.877, 6.436, 6.909], [0.592, 8.653, 8.84], [2.023, 4.102, 10.922], [10.077, 9.801, 9.324], [9.026, 0.409, 9.761], [10.429, 7.334, 11.321], [8.367, 1.51, 17.325], [7.638, 0.006, 9.084], [7.336, 7.383, 11.534], [4.756, 9.196, 14.52], [3.407, 5.007, 6.776], [8.854, 4.558, 8.704], [0.175, 5.798, 11.689], [5.357, 8.448, 6.213], [7.298, 7.119, 13.109], [4.016, 9.436, 6.555], [4.374, 0.845, 13.286], [8.147, 7.855, 6.064], [7.968, 3.675, 6.445], [6.979, 1.038, 6.737], [7.304, 10.127, 7.558], [3.617, 2.175, 12.808], [5.31, 5.779, 10.164], [8.03, 9.853, 13.784], [4.506, 4.257, 7.691], [0.11, 7.644, 7.676], [5.345, 5.358, 8.605], [8.372, 7.974, 19.151], [3.329, 9.028, 8.004], [9.567, 7.525, 5.296], [6.842, 2.643, 7.073], [8.123, 3.426, 11.034], [10.442, 0.29, 13.23], [4.016, 9.126, 11.909], [8.769, 0.407, 12.897], [4.58, 4.559, 10.898], [2.285, 9.747, 13.675], [6.788, 6.064, 10.722], [1.101, 4.577, 12.182], [0.48, 8.304, 12.46], [1.8, 4.941, 13.623], [10.246, 3.65, 24.536], [3.72, 4.873, 14.848], [3.436, 7.796, 20.53], [10.244, 10.341, 23.01], [4.994, 9.222, 22.723], [6.762, 5.588, 20.941], [4.958, 6.259, 20.167], [4.994, 6.5, 22.524], [4.995, 3.971, 22.714], [6.742, 3.651, 24.533], [5.131, 3.828, 19.186], [8.494, 9.226, 22.718], [5.248, 2.22, 20.547], [6.744, 5.089, 23.004], [10.246, 6.457, 24.476], [10.242, 1.207, 24.487], [1.474, 4.651, 19.285], [1.493, 9.221, 22.719], [10.14, 5.146, 20.825], [9.543, 6.137, 14.758], [1.493, 7.748, 24.107], [3.032, 10.462, 20.944], [3.213, 3.859, 18.559], [8.495, 3.976, 22.721], [6.718, 10.623, 20.929], [10.128, 10.361, 20.76], [6.882, 2.142, 17.274], [8.709, 9.283, 15.658], [5.002, 1.25, 22.526], [8.494, 6.503, 22.521], [3.241, 8.897, 24.538], [3.328, 5.247, 20.949], [9.183, 2.894, 17.788], [10.331, 2.45, 20.13], [6.996, 3.977, 18.096], [1.494, 2.502, 24.112], [8.587, 6.469, 20.477], [4.993, 7.75, 24.11], [-0.007, 8.85, 14.918], [8.888, 0.79, 15.986], [10.246, 5.087, 23.004], [3.245, 6.454, 24.479], [1.498, 6.498, 22.521], [10.242, 8.898, 24.534], [3.244, 10.335, 23.009], [6.782, 7.642, 17.796], [6.743, 6.457, 24.478], [6.744, 8.899, 24.536], [8.495, 1.255, 22.526], [1.646, 1.331, 20.284], [1.496, 3.969, 22.717], [2.131, 2.081, 18.255], [3.245, 3.648, 24.534], [3.245, 5.087, 23.004], [8.493, 7.753, 24.106], [4.996, 2.503, 24.108], [3.247, 1.206, 24.479], [8.416, 1.162, 20.426], [1.49, 1.248, 22.529], [5.837, 8.059, 19.613], [1.173, 1.009, 15.763], [6.744, 10.341, 23.011], [1.823, 6.582, 20.354], [7.246, 2.736, 20.065], [5.448, 5.773, 14.68], [8.494, 2.503, 24.113], [9.76, 8.91, 17.342], [2.234, 6.288, 15.772], [6.748, 1.208, 24.486], [3.192, 2.626, 20.448], [3.557, 3.986, 16.572], [4.614, 9.591, 20.031], [2.848, 7.506, 17.333], [4.843, 7.725, 16.807], [0.085, 3.527, 15.283], [6.152, 5.896, 18.339], [3.984, 0.848, 16.451], [4.961, 0.912, 19.248], [7.374, 5.868, 14.71], [7.405, 4.777, 16.242], [7.918, 4.479, 13.44], [3.416, 6.046, 18.6], [3.776, 9.44, 18.226], [10.401, 7.658, 20.564], [2.24, 0.43, 17.12], [10.184, 4.068, 19.033], [1.185, 10.365, 18.745], [6.636, 9.647, 16.872], [0.457, 5.342, 15.538], [4.837, 9.638, 16.359], [10.268, 8.988, 19.116], [8.628, 0.464, 18.58], [1.291, 7.7, 18.623], [8.537, 5.065, 18.985], [2.51, 9.167, 16.257], [7.641, 7.483, 15.911], [10.552, 5.173, 17.319], [0.498, 2.008, 14.208], [4.196, 3.437, 13.601]]}, "run_times": ["melt and quench of 2 cells with the learned potential PET-MAD, 64 runs (171 atoms): 2,475 to 5,397 s each on 4 vCPUs (AMD EPYC, Intel Xeon).", "r²SCAN relaxation, 128 runs (171 atoms): 139 to 2,448 s each on 16 vCPUs (AMD EPYC, Intel Xeon).", "HSE06 single point, 4 runs (171 atoms): 484 to 1,053 s each on 16 vCPUs (AMD EPYC, Intel Xeon)."]}